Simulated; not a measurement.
{"formula": "HgO", "space_group": "P3_221", "property": "large polarons", "method": {"name": "r²SCAN+rVV10, by Fröhlich's model and Feynman's solution of it, from the band masses, the Born charges and the vibrations at Γ, with the response to a field in r²SCAN", "program": "dft", "known_error": "In our tests on six simple semiconductors and halides, the electrons' coupling lay within 20% of the value that follows from measurements in five (listed by Devreese, arXiv:cond-mat/0004497) and was half of it in CuCl (whose measured phonon we took from memory), and holes, edges of d or f bands and compounds of Pb, Bi or Po weren't tested."}, "notes": ["Spin–orbit coupling is left out. Where an edge is made of the levels of Hg, other than s levels, it can change that carrier's mass severalfold, and the other values change with the mass.", "Masses are in electron masses, at the polar phonons' energy from each band edge, and α is the Fröhlich coupling. The model leaves out short-range forces, which can trap a carrier whatever its α.", "Here k is in the reciprocal vectors of the cell that is given.", "The remaining notes are on the crystal's structure and ground state.", "The gap in r²SCAN+rVV10 is typically 20 to 30% too narrow, by our tests."], "values": {"electron_frohlich_coupling": 2.71, "electron_polaron_binding_meV": 102, "electron_polaron_mass_m_e": null, "hole_frohlich_coupling": 2.21, "hole_polaron_binding_meV": 83, "hole_polaron_mass_m_e": 2.7, "mean_longitudinal_polar_phonon_meV": 36}, "structure": {"cell": {"a": 3.567, "c": 8.732}, "sites": [["Hg", "3a", 0.2426, 0, "2/3"], ["O", "3b", 0.537, 0, "1/6"]], "relaxed_in": "r²SCAN+rVV10", "starting_structure": "a calculated one from the Materials Project"}, "ground_state": {"method": "r²SCAN+rVV10", "program": "dft", "energy_above_hull_meV_per_atom": 0, "magnetic_order": "none"}, "notes_on_the_results": {"notes": ["ε∞ is 5.72 and ε₀ is 11.0, and 1/ε∞ − 1/ε₀, as a mean over directions, is 0.0845. The longitudinal polar modes that screen most lie between 23 and 77 meV. One mean stands for them only roughly.", "Electrons, at Γ: the conductivity mass is 1.4, and α uses ⟨√m⟩² = 2.4. Summed over the polar modes, α is 2.71, and with a mean phonon of 36 meV the length √(ħ/2mω) is 6.6 Å. The polaron is bound by 102 meV, and its mass is 2.8. With the band's anisotropy, the coupling adds to the polaron's mass, to first order, as α = 3.62 would in a round band. By direction and band, the masses run from about 0.67 to 5.3 or more, so one mass stands for them only roughly. The band is no ellipsoid, and by a rough estimate its warping could change the polaron's mass by over a fifth. So the polaron's mass counts as no value.", "Holes, at a point near k = (0.2, 0, 0.4): the conductivity mass is 1.7, and α uses ⟨√m⟩² = 1.7. Summed over the polar modes, α is 2.21, and with a mean phonon of 36 meV the length √(ħ/2mω) is 7.9 Å. The polaron is bound by 82.6 meV, and its mass is 2.7. Another valley at a point near k = (0, 0, 0.26), 0.07 eV further from the gap, is left out.", "Each band within 0.12 eV of an edge is calculated out to 0.4 Å⁻¹ from it, and interpolated smoothly between the calculated directions. The conductivity mass is from the carriers' mean squared speed in those bands, by Boltzmann's weights. Their kT is set to two fifths of the phonons' energy, so that a parabolic band's current would be carried at that energy.", "For the coupling and the range of masses, a band is taken as a parabola in each direction, which understates α and the polaron's mass where it flattens further out. Where it doesn't reach the phonons' energy, the parabola is fitted where it comes nearest to that, and is rough. In the coupling, a split-off band counts by its Boltzmann factor at 300 K, or is left out if it's over 0.04 eV away and flat in some direction. A polaron's mass is the conductivity mass times the factor that Feynman's whole solution gives for the ellipsoid that best fits its band."]}, "run_times": {"this_property": ["r²SCAN+rVV10 finite-difference Γ-point phonons with their ground state (6 atoms, 144 k-points): 1.8 min on 16 vCPUs (Intel Xeon).", "r²SCAN DFPT permittivity and Born charges with their ground state (6 atoms, 144 k-points, 192-point k-mesh for the field's response in a reduced basis): 71 s on 4 vCPUs (AMD EPYC).", "r²SCAN+rVV10 single point with band energies, 6 runs (6 atoms, 144 k-points): from 9 s (bands at 3 k-points) to 41 s (bands at 197 k-points) on 4 vCPUs (AMD EPYC), summing to 1.7 min.", "Together these used 40 vCPU-minutes."]}}